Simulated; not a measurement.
{"formula": "Li3MnTaO6", "space_group": "C2", "property": "refractive index and optical absorption", "method": {"name": "r²SCAN+U by independent particles, moved to HSE06's gap, without excitons, local fields, phonons or spin–orbit coupling", "program": "dft", "known_error": "We have no test on magnets, and in our tests on 54 other crystals with direct gaps over 1.2 eV, it missed the refractive index measured below the gap by 3% on average."}, "notes": ["In a magnet one shift for all transitions is crude, and those within an ion's own shell, which colour many such crystals, are missing.", "The onsets share the error of HSE06's gap. In our tests on 44 magnetic insulators of 3d metals, HSE06 missed the measured gap, mostly an edge of absorption, by 0.7 eV on average, and was usually too wide.", "Coordinates of k are in the reciprocal axes of the conventional cell.", "The remaining notes are on the crystal's structure and ground state.", "In our tests on oxides, the gap in r²SCAN with a U missed measured ones by 0.5 eV on average, and was about as often too wide as too narrow.", "r²SCAN+U can choose the wrong magnetic order, or give one to a crystal that really has none."], "caution": "The crystal's structure or ground state is in some doubt; see the notes after the results.", "structure": {"cell": {"a": 5.084, "b": 8.854, "c": 5.085, "beta": 109.55}, "sites": [["Li", "2a", 0, 0, 0], ["Li", "2a", 0, 0.303, 0], ["Li", "2a", 0, 0.6866, 0], ["Mn", "2b", 0, 0.8224, 0.5], ["Ta", "2b", 0, 0.4885, 0.5], ["O", "4c", 0.2011, 0.6587, 0.739], ["O", "4c", 0.2262, 0.8419, 0.2679], ["O", "4c", 0.2422, 0.4607, 0.2682]], "relaxed_in": "r²SCAN+U (U = 1.7 eV on Mn)", "starting_structure": "a calculated one from the Open Quantum Materials Database"}, "values": {"refractive_index_at_long_wavelengths": 2.08, "electronic_permittivity": 4.31, "refractive_index_at_589_nm": 2.14, "refractive_index_at_589_nm_by_polarisation": {"perpendicular to the ab plane": 2.08, "along b": 2.17, "along a": 2.19}, "birefringence_at_long_wavelengths": 0.092, "birefringence_at_589_nm": 0.109, "abbe_number": 21, "onset_of_direct_absorption_at_1_per_μm_eV": 4.01, "onset_above_band_gap_eV": 0.23, "onset_of_direct_absorption_at_10_per_μm_eV": 4.25, "direct_absorption_at_589_nm_per_μm": 0, "efficiency_of_an_ideal_solar_cell_0.5_μm_thick_by_direct_absorption_percent": 0.0}, "ground_state": {"method": "r²SCAN+U", "program": "dft", "energy_above_hull_meV_per_atom": 54, "magnetic_order": "ferromagnetic", "kind_of_order_is_decided_in_this_method": false}, "notes_on_the_results": {"notes": ["Every transition is moved up by 1.22 eV, which makes the least direct gap 4.00 eV, as in HSE06. The band gap in HSE06 is 3.78 eV, and without phonons nothing is absorbed between the two.", "The transition across r²SCAN+U's least direct gap, at a point near k = (0.69, 0, −0.33), is weak: its Kane energy 2|p|²/m is 0.11 eV, as a mean over polarisations. The first transition at that point whose mean Kane energy is 1 eV or more lies 1.83 eV higher.", "The polarisations' onsets lie close together: their spread, from where one reaches 1 per μm to where all do, is 0.04 eV.", "Up to 11 eV, the mean ε₂, smoothed by 0.1 eV, has peaks of 3.8 at 5.5 eV, 5.3 at 7.6 eV and 2.1 at 9.9 eV.", "The remaining notes are on the crystal's structure and ground state.", "The magnetic order is undecided, since the lowest states are too close to rank with confidence.", "The gap depends on the order: in r²SCAN+U and on the same k-points, another state, with opposed spins and no net moment, has a gap that is 0.24 eV wider."]}, "run_times": {"this_property": ["HSE06 single point with band energies (11 atoms, 4×4×4 k-mesh, bands at 3 k-points, spin-polarised): 42 s on 16 vCPUs (Intel Xeon).", "r²SCAN+U single point with independent-particle optics (11 atoms, 8×8×8 k-mesh, 76 bands, k·p interpolation between the k-points, spin-polarised): 83 s on 16 vCPUs (Intel Xeon).", "r²SCAN+U single point with independent-particle optics (11 atoms, 8×8×8 k-mesh, 1 k-point for the optics, 27 empty bands, spin-polarised): 54 s on 16 vCPUs (Intel Xeon).", "Together these used 48 vCPU-minutes."]}}